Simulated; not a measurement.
{"formula": "BaCa2Te3", "space_group": "P-3m1", "property": "Bader charges", "method": {"name": "r²SCAN+rVV10, with Bader's analysis of the density", "program": "our DFT code", "known_error": "In our tests on over 100 crystals, our DFT code's and VASP's mean charges of an element differed by 0.01 e in the median, and by about 0.3 e at most, in perchlorates, where our DFT code's match a calculation with all the electrons."}, "notes": ["A Bader charge is not an oxidation state: in a salt it's usually smaller, and in an alloy it also counts how the atoms share the space.", "Our own script averages the atoms' charges, and gives any maximum of the density on a bond between two like atoms of a non-metal or metalloid to those atoms.", "The values leave out spin–orbit coupling.", "The remaining notes are on the crystal's structure and ground state.", "The gap in r²SCAN+rVV10 is typically 20 to 30% too narrow, by our tests.", "With spin–orbit coupling a gap in r²SCAN+rVV10 is usually too narrow, so it needn't be nearer the real one than the gap without."], "structure": {"cell": {"a": 4.638, "c": 11.419}, "sites": [["Ba", "1a", 0, 0, 0], ["Ca", "2d", "1/3", "2/3", 0.3439], ["Te", "1b", 0, 0, 0.5], ["Te", "2d", "1/3", "2/3", 0.8104]], "relaxed_in": "r²SCAN+rVV10", "starting_structure": "a calculated one from the Alexandria database"}, "values": {"mean_charges_e": {"Ba": 1.38, "Ca": 1.49, "Te": -1.45}, "mean_basin_volumes_Å3": {"Ba": 28.6, "Ca": 15.2, "Te": 51.3}}, "ground_state": {"method": "r²SCAN+rVV10", "program": "our DFT code", "energy_above_hull_meV_per_atom": 25, "magnetic_order": "none"}, "run_times": {"this_property": ["Our DFT code, r²SCAN+rVV10 single point with Bader charges (6 atoms, 243 k-points): 11 s on 4 vCPUs (AMD EPYC)."]}}